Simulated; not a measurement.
{"formula": "Ca3Cu2Sb3", "space_group": "Cmcm", "property": "orbital make-up of the electronic states", "method": {"name": "r²SCAN, with Löwdin's projections of the states", "program": "our DFT code", "known_error": "In our tests on 61 crystals, our DFT code and VASP agreed within 0.05 eV on a centre and 1 point on a share nine times in ten, but another choice of orbitals often changes a share by 10 to 60% of itself, and typically moves a centre by 0.1 eV, or by 0.3 for an early metal's d and 0.7 for a metal's p."}, "notes": ["Our DFT code projects the states on free atoms' orbitals, made orthogonal by Löwdin's method, and our own script averages over energy, so counts and shares are approximate.", "A shell's centre is the mean energy of the middle 80% of its filled states, over all its element's atoms, and its marks are the means around their 10% and 90% points. Its count includes its share of the bonds, so a formally empty shell has one too.", "Energies are from the Fermi level, and states are counted down to −12 eV, or −17 for Sb 5s and Sb 5p. A shell may have gaps between its marks, so its centre is a mean and needn't be a level. Weight in a distant band can pull a mark far out, and the centre too.", "Densities of states are of both spins, and are converged to about 5%, except beside narrow peaks and in dips. Those at the Fermi level are averaged over about 0.1 eV, so beside a steep edge they take in its tail.", "The rest of the states lies in shells that aren't named, such as most elements' outer s, or in no orbital, as between the atoms. Most metals' empty p shells aren't projected on, so their neighbours' counts and shares take in part of that weight.", "The empty d shell of Ca is projected on for the shares, and not for the counts.", "The d shell of Ca is wide enough to take in part of the neighbours' states, so its weight at the Fermi level can be too high.", "These states are calculated without spin–orbit coupling, which would split Sb 5p."], "values": {"filled_shells": {"Cu 3d": {"electrons_per_atom": 9.8, "centre_eV": -3.18, "lower_mark_eV": -3.9, "upper_mark_eV": -2.2}, "Sb 5s": {"electrons_per_atom": 1.8, "centre_eV": -9.55, "lower_mark_eV": -10.6, "upper_mark_eV": -5.8}, "Sb 5p": {"electrons_per_atom": 4.5, "centre_eV": -2.73, "lower_mark_eV": -4.8, "upper_mark_eV": -0.7}}, "states_at_the_fermi_level_per_eV_per_atom": 0.27, "mean_states_per_eV_per_atom_in_ranges_from_the_fermi_level": {"−1.5 to 0 eV": 0.43, "−0.3 to 0 eV": 0.28, "0 to 0.3 eV": 0.26, "0 to 1.5 eV": 0.36}, "shares_at_the_fermi_level_percent": {"Sb 5p": 55, "Ca 3d": 24, "Cu 3d": 10, "Sb 5s": 3, "the rest": 9}, "states_at_the_fermi_level_per_eV_per_atom_of_its_element": {"Ca 3d": 0.17, "Cu 3d": 0.11, "Sb 5s": 0.02, "Sb 5p": 0.4}}, "structure": {"cell": {"a": 4.426, "b": 11.565, "c": 15.286}, "sites": [["Ca", "4c", 0, 0.1556, 0.25], ["Ca", "8f", 0, 0.4237, 0.1035], ["Cu", "8f", 0, 0.2637, 0.6013], ["Sb", "4c", 0, 0.8602, 0.25], ["Sb", "8f", 0, 0.1354, 0.0488]], "relaxed_in": "r²SCAN", "starting_structure": "a calculated one from the Alexandria database"}, "ground_state": {"method": "r²SCAN", "program": "our DFT code", "energy_above_hull_meV_per_atom": 91, "magnetic_order": "none"}, "notes_on_the_results": {"notes": ["Within 1.5 eV of the Fermi level the density of states, per eV and atom and averaged over about 0.1 eV, is highest (0.72) at the lower end of that range. Within 1.5 eV of the Fermi level it is lowest (0.082) at +0.60 eV."]}, "run_times": {"this_property": ["Our DFT code, r²SCAN single point with density of states, 2 runs (16 atoms, 243 k-points, 1,280-point k-mesh for the density of states): 96 s to 2.2 min each on 16 vCPUs (Intel Xeon).", "Of these, the runs added for the analysis of the shells (methods run: r²SCAN) used 26 vCPU-minutes.", "Of these, the runs added for the analysis of the Fermi level (methods run: r²SCAN) used 35 vCPU-minutes.", "A calculation may also rest on runs that weren't added for it."]}}